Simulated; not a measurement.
{"formula": "ZnRhF6", "space_group": "R-3", "property": "thermal expansion", "method": {"name": "the quasi-harmonic approximation to first order (Grüneisen's relation), by finite displacements in r²SCAN", "program": "The DFT code for the forces and stresses, with our own scripts for the phonons and their sums", "known_error": "In our test of r²SCAN on 31 insulators without moments, mostly simple and all bonded in three dimensions, which left out unsettled results, the mean coefficient near 300 K was typically 9% from the measured one, and nine in ten were within 20%."}, "notes": ["Wavevectors q are in the reciprocal axes of the conventional cell.", "The remaining notes are on the crystal's structure and ground state.", "r²SCAN can choose the wrong magnetic order, or give one to a crystal that really has none."], "caution": "The crystal's structure or ground state is in some doubt; see the notes after the results.", "values": {"mean_linear_expansion_at_300_K_1e-6_per_K": null}, "structure": {"cell": {"a": 4.978, "c": 13.664}, "sites": [["Zn", "3a", 0, 0, 0], ["Rh", "3b", 0, 0, 0.5], ["F", "18f", 0.0118, 0.3628, 0.2486]], "relaxed_in": "r²SCAN", "starting_structure": "a calculated one from the Materials Project"}, "ground_state": {"method": "r²SCAN", "program": "dft", "energy_above_hull_meV_per_atom": 0, "magnetic_order": "ferromagnetic", "kind_of_order_is_decided_in_this_method": false}, "notes_on_the_results": {"notes": ["The expansion isn't settled, since its modes vary too much over the zone: a set of wavevectors and a finer one give mean linear coefficients of 19.2 and 19.1 × 10⁻⁶/K, and differ by up to 5.5 along an axis. The numbers that follow may be far off, and aren't counted as results. The phonons are frozen waves at 2 special wavevectors, in supercells of up to 32 atoms, with the crystal pulled and pushed by up to 0.8%. As a check, a set that samples the zone more coarsely (2 special wavevectors, in supercells of up to 16 atoms) gives a mean coefficient of 19.2 × 10⁻⁶/K and a mean Grüneisen parameter of 0.66, both at 300 K. Along an axis the two sets' coefficients differ by up to 5.5 × 10⁻⁶/K. Both sets were chosen by the learned potential PET-OMat, which gives 27.1 × 10⁻⁶/K for the mean coefficient at 300 K, on a structure that the potential relaxed and DFT didn't.", "At 300 K the mean linear coefficient is 19.1 × 10⁻⁶/K: 25.3 across c and 6.7 along c. The mean coefficient is 10.2 at 100 K, 16.7 at 200 K, 20.2 at 400 K, 20.8 at 500 K and 21.3 at 700 K. By 1000 K its length along an axis has changed by over 1.7%, beyond which this first-order theory isn't trusted. At face value, and if the crystal stays solid, it gives 21.6 at 1000 K, 21.7 at 1300 K and an average of 20.9 from 300 to 1000 K, which isn't counted as a result. The modes and the stiffness are kept as at 0 K, so above 300 K a real crystal's coefficient usually rises further than these do.", "At 300 K the coefficient is the mean Grüneisen parameter, 0.66, times the heat capacity, 2.81 J/(K cm³), over three times the bulk modulus, 32.4 GPa by Reuss's bound, all at the volume that zero-point motion gives at 0 K. The first two multiply to the thermal pressure coefficient, by which the pressure rises at fixed volume: 1.86 MPa/K. The full quasi-harmonic approximation, which lets the crystal soften as it swells, gives 21.3 × 10⁻⁶/K, and in insulators tends to overshoot. Here the full approximation takes each frequency as a straight line in the strain. In our test on seven cubic crystals, a fifth to a third of its rise over the first-order value came from that simplification.", "The lowest third of the modes, at 120 cm⁻¹ on average and with 57% of their kinetic energy on F, have a Grüneisen parameter of 0.73, and add 8.2 × 10⁻⁶/K to the mean coefficient. For the middle third (251 cm⁻¹, 85% on F) those are 0.71 and 7.2, and for the highest (476 cm⁻¹, 83% on F) 0.50 and 3.7. In the coarser set of wavevectors the parameters differ from these by up to 0.02, and the frequencies by up to 2%. No mode at these wavevectors has a negative Grüneisen parameter.", "If the cell were held, the thermal pressure would grow by 1.87 across c and 2.35 along c, in MPa/K. The compliances that turn that into strain, at the volume of 0 K, are S₁₁ + S₁₂ = 24.8, S₁₃ = −8.93 and S₃₃ = 17.1 per TPa.", "Zero-point motion changes the static crystal's volume by +1.11%, and warming to 300 K by a further +1.10%, which makes 12.49 Å³ per atom. That takes the bulk modulus from the static crystal's 34.9 GPa to 29.8. The heat capacity at 300 K is 20.9 J/(K·mol of atoms) at constant volume, and 21.1 at constant pressure.", "The calculated modes' frequencies follow, in cm⁻¹ at the volume of 0 K, with each one's Grüneisen parameter under an even pressure in brackets. At q = (0, 0, 3/4), which stands for 25.0% of the zone: 2 × 50 (0.48), 78 (1.05), 2 × 122 (1.35), 2 × 165 (0.30), 177 (0.77), 2 × 211 (0.46), 228 (0.84), 2 × 256 (0.54), 256 (0.63), 272 (1.03), 2 × 327 (0.61), 337 (1.05), 2 × 367 (0.39), 2 × 552 (0.34), 592 (0.14), 651 (0.23). At q = (0, 1/2, 1/4), which stands for 75.0% of the zone: 75 (1.46), 78 (0.53), 94 (0.19), 116 (0.65), 135 (1.16), 138 (0.99), 165 (0.38), 175 (0.39), 198 (0.35), 208 (0.60), 234 (0.77), 240 (1.02), 259 (0.58), 267 (0.78), 283 (0.94), 314 (0.85), 336 (0.75), 347 (0.81), 374 (0.77), 431 (0.20), 559 (0.36), 568 (0.40), 586 (0.23), 626 (0.19).", "In DFT the crystal has no imaginary mode at the wavevectors that were calculated for these numbers, near the volume that zero-point motion gives it. It is stable throughout the zone in the learned potential PET-OMat, on a structure that the potential relaxed and DFT didn't. Left out are defects, melting and other changes of phase, and any anharmonicity beyond the modes' shift with strain. The spins are held in their order of 0 K at every temperature, so the change of volume as that order is lost, as in Invar, is left out too, as is their heat capacity. Heat's excitation of an ion's low-lying d or f levels isn't calculated, so where such levels are unequally filled the axes can be far off.", "A separate calculation of its harmonic spectrum, by frozen waves, found no imaginary mode at its own wavevectors.", "The remaining notes are on the crystal's structure and ground state.", "The magnetic order is undecided, since the lowest states are too close to rank with confidence.", "The gap depends on the order: in r²SCAN and on the same k-points, another state, with opposed spins and no net moment, has a gap that is 0.06 eV wider.", "Without a U, the gap in r²SCAN of a compound with moments on an open d shell can be several times too narrow.", "The ground state leaves out spin–orbit coupling, which is strong on Rh, and can change or remove the moments, and with them the order and any gap."]}, "run_times": {"this_property": ["The learned potential PET-OMat, relaxation, and quasi-harmonic phonons in supercells (8-atom unit cell): 2.1 min on 4 vCPUs (AMD EPYC).", "r²SCAN single point, 188 runs (spin-polarised): from 8 s (8 atoms, 675 k-points) to 8.0 min (32 atoms, 180 k-points) on 16 vCPUs, summing to 7.8 h.", "Together these used 125 vCPU-hours."]}}